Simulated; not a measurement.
{"formula": "Bi3SbO7", "space_group": "P-1", "property": "point defect", "of": {"defect": "interstitial O"}, "method": {"name": "r²SCAN supercell at one k-point, searched from several starting structures in PBEsol, corrected for its size, and set against HSE06's band edges", "program": "VASP 6.6.1, with our DFT code for the band edges and the permittivity, and pydefect 0.10.1 for the correction"}, "notes": ["Charges from +2 to −2 were calculated, in a supercell of 66 atoms whose images lie 10.0 Å apart. There, at one mean-value k-point, away from Γ, VASP relaxed 16 defect structures with PBEsol, and then, with r²SCAN, the best at each charge that the defect held. A relaxation stops, often at its first step in the second functional, once it is predicted to gain under 4 meV more in the first or 8 meV in the second, and that gain is counted. One that runs out of steps may have up to 50 meV left. The size correction (after Kumagai and Oba) uses a static permittivity of 18 to 54 by axis.", "Each charge's spin was chosen at a k-point that splits degenerate levels, and in PBEsol unless another came close there, so a higher one may be the true one. Only its likeliest places were calculated, so a lower one may have been missed. Only the nearest neighbours are listed, so longer bonds may be left out. In such a compound of Bi, HSE06's gap may be too wide as well as too narrow, and the levels' depths err with it. The edges' error also passes into the formation energies of charged states, and of those with a shallow or localised carrier.", "The remaining notes are on the crystal's structure and ground state.", "With spin–orbit coupling a gap in r²SCAN is usually too narrow, so it needn't be nearer the real one than the gap without."], "caution": "Some of these results are doubtful; see the notes after them.", "values": {"host_band_gap_eV": 3.53, "stable_charges": [0, -2], "further_charges_may_be_stable": true, "transition_levels": [{"charges": "0/-2", "above_valence_band_eV": 1.15, "below_conduction_band_eV": 2.38}], "formation_energy_with_fermi_level_at_valence_band_top_eV": {"0": 2.64, "-1": 3.97, "-2": 4.93}, "formation_energy_with_fermi_level_in_mid_gap_eV": 1.41, "growth_for_these_energies": {"favours_the_defect": "most", "chemical_potentials_from_elements_at_0_K_eV": {"O": -1.1}, "in_equilibrium_with": ["O₂ gas at 1000 K and 1 bar"]}, "opposite_growth": {"chemical_potentials_from_elements_at_0_K_eV": {"O": -2.19}, "in_equilibrium_with": ["elemental Bi", "solid BiSbO₄ from the Materials Project"], "adds_to_formation_energy_eV": 1.09}}, "structure": {"cell": {"a": 6.643, "b": 7.032, "c": 7.62, "alpha": 73.5, "beta": 89.24, "gamma": 75.84}, "sites": [["Bi", "2i", 0.2611, 0.543, 0.3678], ["Bi", "2i", 0.2647, 0.4962, 0.8777], ["Bi", "2i", 0.4883, 0.009, 0.2557], ["Sb", "1a", 0, 0, 0], ["Sb", "1b", 0, 0, 0.5], ["O", "2i", 0.0942, 0.9279, 0.2687], ["O", "2i", 0.1118, 0.7026, 0.6189], ["O", "2i", 0.1141, 0.7017, 0.0355], ["O", "2i", 0.2738, 0.0576, 0.524], ["O", "2i", 0.2741, 0.0499, 0.9424], ["O", "2i", 0.4703, 0.3775, 0.1839], ["O", "2i", 0.4722, 0.3381, 0.6371]], "relaxed_in": "r²SCAN", "starting_structure": "a measured one from the Crystallography Open Database"}, "ground_state": {"method": "r²SCAN", "program": "our DFT code", "energy_above_hull_meV_per_atom": 0, "magnetic_order": "none"}, "notes_on_the_results": {"notes": ["Aligned by the mean electrostatic potential, HSE06's valence-band top lies 0.51 eV below r²SCAN's, and its conduction-band bottom 0.22 eV above r²SCAN's, whose gap is 2.80 eV with the supercell's settings. These values leave out spin–orbit coupling, which narrows the ground state's gap by 0.25 eV. Unless it is said below, a deep level stays put while those edges move, so its depth changes by that edge's shift.", "The level (0/−2) takes more than one electron at once (negative U), and there the charge −1 lies 0.18 eV higher.", "At a charge of −2, it has 3 Bi at 2.13 to 2.26 Å and 2 O at 2.54 to 2.58 Å. At a charge of 0, it has 1 O at 1.49 Å, and one O atom has moved 1.0 Å away from it. At a charge of +2, it has 1 O at 1.42 Å.", "From its element at 0 K, whatever else that would form, it costs 1.10 eV less.", "At a charge of 0 the defect can capture an electron from the conduction-band bottom, which frees 2.20 eV. Its luminescence isn't settled, since with the atoms held the charge of −1 didn't stay on the defect, so these numbers are only for information. The atoms then rearrange, by 21.3 amu^½ Å in mass-weighted distance, and give 2.30 eV to phonons, which is more than that, so it gives off no light. Of that relaxation, 0.19 eV is the correction for the cell's size, mostly for the ions' polarisation beyond it. The motion and its forces are only those within the cell. An atom moves by 1.5 Å or more, so that distance is too long if a like site lies nearer. By the forces that set off that motion, the phonons' mean energy is 5 meV, and so the Huang–Rhys factor is 442. The two states' parabolas cross 0.00 eV up, which is the classical barrier to capture without light. Any error in HSE06's gap passes into these energies. This capture is at the level (0/−1), 1.33 eV above the valence-band top and 2.20 eV below the conduction-band bottom. That isn't among the levels above, since the state at a charge of −1 misses being stable by 0.18 eV where it comes nearest. In that state, with one unpaired electron and 56% of the atoms' spin on two O, it has 3 Bi at 2.12 to 2.35 Å and 2 O at 2.57 Å.", "At a charge of +2, but for the move of the valence-band top to HSE06's, holes are bound hardly more deeply than in the perfect crystal, if at all, and may lie on the host. So that charge isn't counted. Whether a charge more positive than 0 is stable isn't known, since that turns on an energy that this method can't give.", "These numbers aren't settled, and are only for information. With the Fermi level at the valence-band top, the formation energy came out at 1.12 eV at a charge of +2 and 1.94 eV at +1. Counted from the valence-band top, the runs put the level (+2/0) at 0.76 eV.", "O₂ is taken as no richer than at 1000 K and 1 bar, and all else is at 0 K. With the Fermi level less than 1.06 eV below the conduction-band bottom its energy is below zero, so it would form until it had pushed the Fermi level back.", "The remaining notes are on the crystal's structure and ground state.", "Without spin–orbit coupling, a wide gap in r²SCAN of an oxide of Bi is typically within about 10% of the measured edge of absorption."], "on_the_method": {"known_error": "This sort of defect wasn't checked systematically, but donors' levels deeper than 0.1 eV were 0.4 eV from measured ones on average, and anion vacancies' 0.6 eV; formation energies were 0.5 eV off for Schottky and Frenkel pairs, nearly all in halides, and a like calculation of neutral oxygen vacancies was 0.8 eV off."}}, "run_times": {"this_property": ["Our DFT code, r²SCAN single point (22 atoms, 36 k-points): 13 s on 4 vCPUs (Intel Xeon 6975P-C).", "Our DFT code, HSE06 single point with band energies (22 atoms, 36 k-points, bands at 3 k-points): 4.4 min on 16 vCPUs (AMD EPYC).", "Our DFT code, r²SCAN single point with band energies (22 atoms, 60 k-points, bands at 4 k-points): 10 s on 16 vCPUs (AMD EPYC).", "Our DFT code, r²SCAN DFPT Γ-point phonons, permittivity and Born charges with their ground state (22 atoms, 48 k-points, further k-points of its own for the field's response): 2.1 min on 16 vCPUs (AMD EPYC).", "pydefect, finite-size charge corrections, 28 runs: 2 to 4 s each on 4 vCPUs (AMD EPYC), summing to 73 s.", "Its runs, timed or not, include those on the perfect crystal, and any on an element, but not those behind its hull of competing phases."]}}